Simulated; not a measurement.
{"material": "AlN with La on 8.33% of the cation sites, with the dopants in quasi-random arrangement 2, stress-free", "series": ["AlN with 4 La on cation sites, in a cell of 48 formula units, stress-free: the dopants' arrangement changes", "AlN with 4 X on cation sites, in a cell of 48 formula units, with the dopants in quasi-random arrangement 2, stress-free: the element X changes", "AlN with n La on cation sites, in a cell of 48 formula units, with the dopants in quasi-random arrangement 2, stress-free: the number n changes"], "method": "Plane-wave PAW DFT in our DFT code, with static nuclei, in a neutral periodic cell of 48 formula units, Al44La4N48. Structures were searched with the learned potential PET-MAD, which also proposed the steps, and relaxed on r²SCAN+rVV10's forces at the k-point (¼, ¼, ¼). Values in r²SCAN, PBEsol and LDA are each relaxed again in that functional, on its own lattice, and HSE06's are single points on the r²SCAN+rVV10 structures. Energies, gaps and charges are taken on four k-points that include Γ, after a search for lower electronic states, which also tries spin in the main method, and in the others if the gap is narrow. A gap is between the last filled and the first empty level there, a defect's included. The smooth cutoff is centred at 570 eV, or 510 eV in HSE06. The cell's size and c/a are free, and it keeps its hexagonal or cubic shape. The cations are in one fixed quasi-random arrangement. Coordinations are Hoppe's effective ones, with their weighted bond lengths. The layered structure is the wurtzite's own cell, relaxed with each column's mean buckling held at zero, so it needn't be a minimum. Rock salt and zinc blende have a quasi-random arrangement of their own. Two cells' levels are lined up by the mean electrostatic potential at their N atoms. There is no vibrational, surface or interface energy.", "known_errors": ["The checks against measurements give mean differences, for r²SCAN+rVV10 unless another method is named. Our marks were set beforehand. A value's is in brackets, and changes between compositions or stresses have to be within 50% of their size, with 80% going the right way.", "The lattice constant a, against AlScN and GaScN films: 0.8% off on 13 values (mark 1%); the changes are 31% off; 9 of 9 go the right way. This met our marks.", "The ratio c/a, against AlScN, AlBN, GaScN and ZnMgO films: 0.9% off on 20 values (mark 1.5%); the changes are 33% off; 12 of 12 go the right way. This met our marks.", "The HSE06 gap, against AlScN, AlBN, AlYN and ZnMgO films: 12% off on 13 values (mark 10%); the changes are 39% off; 7 of 8 go the right way. This missed our marks.", "The dopant's share past which rock salt is lower than wurtzite, against where it first appears in films: 33% off on 4 values (mark 25%). This missed our marks. It's 49% against 35 to 40% in AlScN, 37% against 58% in ZnMgO, and 19% against 30% in AlCrN.", "Other dopants weren't checked, nor the effects of vacancies or strain.", "VASP's r²SCAN+rVV10 differs by 1% on 7 energies (of 339 meV per formula unit on average).", "In undoped crystals, on 33 energies (of 350 meV per formula unit on average), the differences from the RPA are 3% for r²SCAN+rVV10, 5% for r²SCAN, 9% for PBEsol, 6% for LDA and 4% for HSE06.", "A doped cell's stress-free phases are searched twice, the second time harder. So a lower form may remain.", "Another quasi-random arrangement of the dopants changed 36 energies between phases by 5% on average, and 27 meV per formula unit at most."], "energy_over_the_wurtzite_phase_meV_per_formula_unit": {"layered hexagonal (held flat)": {"r²SCAN+rVV10": 278.5, "r²SCAN": 286.6, "PBEsol": 231.0, "LDA": 233.4, "HSE06": 272.4, "methods_agree_on_the_sign": "yes"}, "rock salt": {"r²SCAN+rVV10": 427.0, "r²SCAN": 461.9, "PBEsol": 326.3, "LDA": 321.8, "HSE06": 420.8, "methods_agree_on_the_sign": "yes"}, "zinc blende": {"r²SCAN+rVV10": 36.7, "r²SCAN": 37.0, "PBEsol": 36.1, "LDA": 36.1, "HSE06": 41.7, "methods_agree_on_the_sign": "yes"}}, "lowest_of_these": {"r²SCAN+rVV10": "wurtzite", "r²SCAN": "wurtzite", "PBEsol": "wurtzite", "LDA": "wurtzite", "HSE06": "wurtzite"}, "changes": {"from": "AlN with La on 8.33% of the cation sites, stress-free", "the wurtzite phase's own energy, in meV per formula unit": {"r²SCAN+rVV10": 9.4, "r²SCAN": 9.5, "PBEsol": 7.9, "LDA": 8.0, "HSE06": 9.8, "methods_agree_on_the_sign": "yes"}, "the layered hexagonal (held flat) phase's energy over the wurtzite phase's, in meV per formula unit": {"r²SCAN+rVV10": 4.0, "r²SCAN": 4.2, "PBEsol": 3.5, "LDA": 3.6, "HSE06": 3.8, "methods_agree_on_the_sign": "yes"}, "the rock salt phase's energy over the wurtzite phase's, in meV per formula unit": {"r²SCAN+rVV10": -9.3, "r²SCAN": -9.5, "PBEsol": -7.9, "LDA": -8.0, "HSE06": -9.9, "methods_agree_on_the_sign": "yes"}, "the zinc blende phase's energy over the wurtzite phase's, in meV per formula unit": {"r²SCAN+rVV10": -6.7, "r²SCAN": -7.0, "PBEsol": -5.5, "LDA": -5.4, "HSE06": -7.2, "methods_agree_on_the_sign": "yes"}, "the wurtzite phase's gap, in eV": {"r²SCAN+rVV10": -0.06, "r²SCAN": -0.06, "PBEsol": -0.03, "LDA": -0.05, "HSE06": -0.05, "methods_agree_on_the_sign": "too close to tell"}, "the wurtzite phase's last filled and first empty levels, in eV": {"HSE06": [0.02, -0.02]}}, "phases": {"wurtzite": {"search": "PET-MAD relaxed 51 starts, of which 51 kept this phase, and r²SCAN+rVV10 refined 2.", "r²SCAN+rVV10": {"a_A": 3.176, "c_A": 5.081, "c_over_a": 1.6, "mean_u": 0.3823, "least_and_most_buckling_of_a_column_A": [0.37, 0.7], "volume_per_cation_site_A3": 22.19, "by_element": {"Al": {"coordination": 4.0, "bond_A": 1.905, "bader_charge_e": 2.49}, "La": {"coordination": 4.0, "bond_A": 2.298, "bader_charge_e": 1.79}, "N": {"coordination": 3.7, "bond_A": 1.909, "bader_charge_e": -2.43}}}, "r²SCAN": {"a_A": 3.18, "c_A": 5.089}, "PBEsol": {"a_A": 3.183, "c_A": 5.085}, "LDA": {"a_A": 3.158, "c_A": 5.045}, "gap_eV": {"r²SCAN+rVV10": 3.34, "r²SCAN": 3.36, "PBEsol": 2.74, "LDA": 2.86, "HSE06": 4.18}}, "layered hexagonal (held flat)": {"r²SCAN+rVV10": {"a_A": 3.366, "c_A": 4.326, "c_over_a": 1.285, "mean_u": 0.5, "least_and_most_buckling_of_a_column_A": [0.0, 0.0], "volume_per_cation_site_A3": 21.22, "by_element": {"Al": {"coordination": 4.3, "bond_A": 1.95, "bader_charge_e": 2.51}, "La": {"coordination": 4.8, "bond_A": 2.31, "bader_charge_e": 1.76}, "N": {"coordination": 4.1, "bond_A": 1.954, "bader_charge_e": -2.45}}}, "r²SCAN": {"a_A": 3.369, "c_A": 4.336}, "PBEsol": {"a_A": 3.379, "c_A": 4.31}, "LDA": {"a_A": 3.354, "c_A": 4.269}, "gap_eV": {"r²SCAN+rVV10": 2.71, "r²SCAN": 2.74, "PBEsol": 2.28, "LDA": 2.33, "HSE06": 3.46}, "last_filled_and_first_empty_levels'_shifts_from_the_wurtzite_phase_eV": {"HSE06": [0.64, -0.09]}}, "rock salt": {"search": "PET-MAD relaxed 51 starts, of which 51 kept this phase, and r²SCAN+rVV10 refined 2.", "r²SCAN+rVV10": {"a_A": 4.215, "volume_per_cation_site_A3": 18.72, "by_element": {"Al": {"coordination": 5.2, "bond_A": 2.01, "bader_charge_e": 2.52}, "La": {"coordination": 6.3, "bond_A": 2.424, "bader_charge_e": 1.8}, "N": {"coordination": 4.9, "bond_A": 2.013, "bader_charge_e": -2.46}}}, "r²SCAN": {"a_A": 4.224}, "PBEsol": {"a_A": 4.213}, "LDA": {"a_A": 4.179}, "gap_eV": {"r²SCAN+rVV10": 2.77, "r²SCAN": 2.77, "PBEsol": 2.4, "LDA": 2.38, "HSE06": 3.44}, "last_filled_and_first_empty_levels'_shifts_from_the_wurtzite_phase_eV": {"HSE06": [0.37, -0.37]}}, "zinc blende": {"search": "PET-MAD relaxed 51 starts, of which 51 kept this phase, and r²SCAN+rVV10 refined 2.", "r²SCAN+rVV10": {"a_A": 4.463, "volume_per_cation_site_A3": 22.22, "by_element": {"Al": {"coordination": 4.0, "bond_A": 1.904, "bader_charge_e": 2.48}, "La": {"coordination": 4.0, "bond_A": 2.308, "bader_charge_e": 1.78}, "N": {"coordination": 3.7, "bond_A": 1.907, "bader_charge_e": -2.43}}}, "r²SCAN": {"a_A": 4.469}, "PBEsol": {"a_A": 4.47}, "LDA": {"a_A": 4.435}, "gap_eV": {"r²SCAN+rVV10": 3.14, "r²SCAN": 3.18, "PBEsol": 2.55, "LDA": 2.58, "HSE06": 3.85}, "last_filled_and_first_empty_levels'_shifts_from_the_wurtzite_phase_eV": {"HSE06": [-0.07, -0.4]}}}, "r²SCAN+rVV10_structure_of_the_wurtzite_phase": {"cell_A": [[9.528, 0.0, 0.0], [0.0, 11.001, 0.0], [0.0, 0.0, 10.163]], "fractional_positions": {"Al": "0.9941 0.0001 0.9982; 0.1562 0.2450 0.9984; 0.0006 0.1667 0.2510; 0.1580 0.4168 0.2612; 0.9976 0.0007 0.4987; 0.1637 0.2469 0.5005; 0.0048 0.1685 0.7466; 0.1565 0.4111 0.7424; 0.9948 0.4977 0.9983; 0.1585 0.7607 0.9992; 0.0022 0.6666 0.2467; 0.1620 0.9183 0.2485; 0.9970 0.5030 0.5000; 0.1595 0.7548 0.5015; 0.0035 0.6678 0.7505; 0.1622 0.9199 0.7494; 0.3293 0.0094 0.9959; 0.5038 0.2383 0.0047; 0.3270 0.1577 0.2486; 0.3278 0.0013 0.5007; 0.4916 0.2461 0.5047; 0.3246 0.1665 0.7508; 0.5014 0.4153 0.7370; 0.3222 0.6737 0.2723; 0.4948 0.9159 0.2636; 0.3253 0.5013 0.5137; 0.5005 0.7502 0.4988; 0.3247 0.6752 0.7371; 0.4976 0.9169 0.7387; 0.6714 0.0015 0.0107; 0.8412 0.2515 0.0125; 0.6679 0.1573 0.2438; 0.8415 0.4233 0.2472; 0.6682 0.9943 0.4932; 0.8388 0.2545 0.4900; 0.8452 0.4202 0.7481; 0.6861 0.4939 0.9863; 0.8414 0.7447 0.9978; 0.6777 0.6708 0.2593; 0.8372 0.9142 0.2501; 0.6718 0.5007 0.5115; 0.8378 0.7499 0.4997; 0.6755 0.6635 0.7412; 0.8345 0.9071 0.7458", "La": "0.5097 0.4175 0.2575; 0.3277 0.4982 0.9895; 0.5100 0.7604 0.0018; 0.6745 0.1641 0.7563", "N": "0.9970 0.0026 0.1879; 0.1655 0.2511 0.1900; 0.0009 0.1644 0.4365; 0.1610 0.4140 0.4500; 0.9949 0.0017 0.6892; 0.1661 0.2462 0.6868; 0.9935 0.1617 0.9385; 0.1342 0.3988 0.9257; 0.0039 0.5006 0.1879; 0.1645 0.7552 0.1905; 0.0006 0.6668 0.4356; 0.1633 0.9188 0.4381; 0.0025 0.5074 0.6866; 0.1584 0.7579 0.6860; 0.0048 0.6651 0.9415; 0.1613 0.9248 0.9393; 0.3301 0.9926 0.1874; 0.4944 0.2194 0.1869; 0.3286 0.1656 0.4365; 0.4978 0.4199 0.4832; 0.3278 0.0007 0.6883; 0.4727 0.2539 0.6848; 0.3268 0.1737 0.9403; 0.5337 0.3951 0.9293; 0.3058 0.5157 0.2205; 0.4983 0.7456 0.2344; 0.3265 0.6691 0.4600; 0.4943 0.9197 0.4474; 0.3259 0.5023 0.7051; 0.5014 0.7466 0.6929; 0.3092 0.6924 0.9171; 0.5033 0.9576 0.9222; 0.6655 0.9871 0.1983; 0.8358 0.2542 0.2007; 0.6655 0.1671 0.4435; 0.8306 0.4217 0.4347; 0.6700 0.9694 0.6733; 0.8653 0.2671 0.6724; 0.6797 0.1647 0.9847; 0.8424 0.4076 0.9360; 0.6987 0.5197 0.1719; 0.8373 0.7527 0.1882; 0.6712 0.6645 0.4480; 0.8365 0.9143 0.4365; 0.6749 0.4966 0.6936; 0.8411 0.7459 0.6860; 0.6976 0.6521 0.9223; 0.8295 0.9123 0.9391"}}, "run_times": ["one phase's search with PET-MAD, and its r²SCAN+rVV10 relaxations in our DFT code, 6 runs (96 atoms): 123 to 364 s each on 8 vCPUs (AMD EPYC, Intel Xeon).", "one route's r²SCAN+rVV10 relaxations and elastic bands in our DFT code, with starts and steps from PET-MAD (96 atoms): 600 s on 8 vCPUs (Intel Xeon).", "r²SCAN+rVV10 single points in our DFT code, with a search for lower electronic states and Bader charges (96 atoms): 853 s on 8 vCPUs (Intel Xeon).", "the phases, bands and saddle relaxed again in r²SCAN, in our DFT code, with steps from PET-MAD (96 atoms): 1,187 s on 8 vCPUs (Intel Xeon).", "r²SCAN single points in our DFT code, with a search for lower electronic states (96 atoms): 243 s on 8 vCPUs (Intel Xeon).", "the phases, bands and saddle relaxed again in PBEsol, in our DFT code, with steps from PET-MAD (96 atoms): 666 s on 8 vCPUs (Intel Xeon).", "PBEsol single points in our DFT code, with a search for lower electronic states (96 atoms): 163 s on 8 vCPUs (Intel Xeon).", "the phases, bands and saddle relaxed again in LDA, in our DFT code, with steps from PET-MAD (96 atoms): 234 s on 8 vCPUs (AMD EPYC).", "LDA single points in our DFT code, with a search for lower electronic states (96 atoms): 128 s on 8 vCPUs (Intel Xeon).", "HSE06 single points in our DFT code, with a search for lower electronic states (96 atoms): 1,837 s on 16 vCPUs (Intel Xeon)."]}